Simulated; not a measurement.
{"formula": "YSc2O4", "space_group": "Cmcm", "property": "Bader charges", "method": {"name": "r²SCAN, with Bader's analysis of the density", "program": "our DFT code", "known_error": "In our tests on over 100 crystals, our DFT code's and VASP's mean charges of an element differed by 0.01 e in the median, and by about 0.3 e at most, in perchlorates, where our DFT code's match a calculation with all the electrons."}, "notes": ["A Bader charge is not an oxidation state: in a salt it's usually smaller, and in an alloy it also counts how the atoms share the space.", "Our own script averages the atoms' charges, and gives any maximum of the density on a bond between two like atoms of a non-metal or metalloid to those atoms.", "Electrons between the atoms, as in an electride, count as an atom's unless the density has a maximum there."], "values": {"mean_charges_e": {"Y": 2.08, "Sc": 1.89, "O": -1.47}, "mean_basin_volumes_Å3": {"Y": 12.4, "Sc": 8.9, "O": 13.2}}, "structure": {"cell": {"a": 3.12, "b": 10.33, "c": 10.291}, "sites": [["Y", "4c", 0, 0.1207, 0.25], ["Sc", "8f", 0, 0.3713, 0.0688], ["O", "4a", 0, 0, 0], ["O", "4c", 0, 0.4611, 0.25], ["O", "8f", 0, 0.2737, 0.6149]], "relaxed_in": "r²SCAN", "starting_structure": "a calculated one from the Alexandria database"}, "ground_state": {"method": "r²SCAN", "program": "our DFT code", "energy_above_hull_meV_per_atom": 32, "magnetic_order": "none"}, "run_times": {"this_property": ["Our DFT code, r²SCAN single point with Bader charges (14 atoms, 576 k-points): 8 s on 16 vCPUs (AMD EPYC)."]}}